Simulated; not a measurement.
{"film": "amorphous Ga–Zn oxide (Ga:Zn = 1:5)", "defect": "one added H", "method": "Plane-wave PAW DFT in VASP 6.6.1, with the potentials In_d, Ga_d_GW, Zn, O and H, at 450 eV, in a periodic amorphous cell of about 72 metal atoms, made self-consistent at the one k-point (¼, ¼, ¼). Each run begins with a rough one in PBEsol, which in a charged cell gives a BRMIX warning, as it starts from neutral atoms. Every run is a single point at a structure that r²SCAN relaxed in our DFT code, in a cell that a learned potential had quenched. A defect's structure is a minimum from a search about one site. It needn't be the lowest there, nor its charge the stable one. The cell has one defect for about 100 O, and a uniform background cancels any charge. Its O are matched to the perfect film's by the least movement, which also names any vacant site, and a distance from the defect is from the nearest of that site and its H. r²SCAN and LAK are meta-GGAs, and HSE06 is a screened hybrid. A quadrupole coupling, as NMR sees it, is C_Q = eQV_zz/h, where V_zz is the largest principal value in size of the electric field gradient at the nucleus, with the atoms at rest and no spin. η is that tensor's asymmetry, from 0 to 1, and near 1 the sign of C_Q means little. Q is 2.85783 for ²H, −25.58 for ¹⁷O, 772 for ¹¹⁵In, 107 for ⁷¹Ga and 122 for ⁶⁷Zn, in mb (Pyykkö, Mol. Phys. 116, 1328, 2018), the last good to 8%. The cores are frozen, so their polarisation is left out. The atoms described are any H, any hydroxyl's O, the nearest metal to any H on metal and, where electrons are trapped, the nearby metal or pair of metals whose spheres gain most s electrons in r²SCAN. Beside an H, those must also match the metals that hold the electrons in our DFT code. If that leaves no O or no metal, the most changed one is added, which is that within 4 Å whose 1s level the defect moves most, up or down. In, Ga and Zn count as bonded to O within 2.65, 2.35 and 2.5 Å, and to H within 2.45, 2.2 and 2.25, and H to O within 1.3.", "film's_making": "The film is modelled by 7 cubic, periodic and stoichiometric cells of 150 atoms, with no surface and no hydrogen of their own. A learned potential cooled each from a melt, at 30 K/ps from 1,900 to 700 K, at no pressure. Most compositions were cooled more slowly, but those like this one then tend to crystallise. 1 more of this film's cells was dropped for beginning to crystallise. r²SCAN relaxed the cells to zero pressure, though a cube keeps a shear stress of about 1 GPa, and aged them: it put a vacancy (neutral, and +2) or a proton at each O, or a hydride beside each metal atom, relaxed, undid that and relaxed again, and kept any form that was over 0.04 eV lower with no O–O or metal–metal bond. A wider search can still find lower ones. A sputtered or ALD film isn't made so, and its structure may differ.", "known_errors": "Against PySCF's r²SCAN with all electrons in 11 small molecules, the gradients at In, Ga and Zn were on average 10 to 12% too small with the usual potentials, and 2 to 4% with semicore ones, which free the next s and p shells. With either they were about 4% too small at O, and 3% too large at H. In four cells of amorphous InGaZnO₄, semicore potentials raised In's by 10%, Ga's by 9% and Zn's by 4%. No value here is corrected for that. In five defects' cells with the usual potentials, a cutoff of 600 eV or four k-points moved an element's in r²SCAN by under 1% on average. No larger cell was tried, and no second code has repeated a film.", "lab_check": "Against seven measured couplings of Zn, Ga and O in crystalline oxides and hydroxides, r²SCAN's median miss was 20%, which misses our bar of 15%, LAK's 20% and HSE06's 18%. r²SCAN's were 20 to 26% too small at three Ga, 43% at the one Zn, and up to 17% too large at three O. With semicore potentials, which we tried afterwards, its median miss was 18%. We found none at In or H, or in a film.", "series": "Quadrupole couplings: added H atoms in amorphous Ga–Zn oxide (Ga:Zn = 1:5)", "cell": {"name": "cell 7, site 124", "atoms_with_no_defect": "Ga12 Zn60 O78", "side_Å": 12.29, "film's_density_g/cm³": 5.27}, "charge": "−1", "hydrogen_is": "a hydroxyl", "atoms_within_4_Å_of_the_defect_or_described_below,_by_their_numbers_in_this_cell,_xyz_in_Å": "H 150: 0.00 0.00 0.00; O 124: -0.11 -0.82 0.56; O 108: 0.10 1.45 -0.95; Zn 31: -1.43 0.55 -1.67; Zn 36: -0.35 0.21 2.26; Zn 59: 1.94 -1.48 0.12; Zn 43: -1.78 -1.84 0.16; O 132: 1.84 -0.83 -1.83; O 82: -0.86 2.03 1.65; Zn 65: 1.73 1.17 -1.98; Ga 11: -0.23 2.91 0.14; O 138: -2.84 -0.61 -0.86; Zn 40: 0.26 -2.08 -2.23; O 144: -1.17 -0.83 -3.00; O 89: 1.22 -0.19 3.30; O 116: -0.99 -3.23 -1.02; Zn 20: 2.88 -0.64 2.18; O 81: 1.66 -3.28 -0.62; O 80: -2.10 0.06 3.19; O 121: -2.75 1.84 -2.22", "about_this_form": ["In r²SCAN this form's highest filled level lies over the conduction edge or within 0.3 eV of it, so in a larger cell the band may take its electrons.", "Its H is bonded as at charge +1, and metals nearby trap the two further electrons. Except in Ga-rich films with no In, such forms nearly always lie over their site's form at +1 in HSE06, even with the Fermi level at the conduction edge.", "The film doesn't go back once this defect is undone, so its changes include a lasting rearrangement."], "nuclei": [{"nucleus": "²H of atom 150", "is": "a hydroxyl's H", "neighbours_(and_how_many_O_each_metal_has)": "nearest O at 0.994 and 1.74 Å; its O has Zn at 2.00 Å (4 O), Zn at 2.00 Å (4 O), Zn at 2.20 Å (3 O)", "C_Q_MHz": {"r²SCAN": 0.206, "LAK": 0.204, "HSE06": 0.207}, "η": {"r²SCAN": 0.02, "LAK": 0.02, "HSE06": 0.03}}, {"nucleus": "¹⁷O of atom 124", "is": "a hydroxyl's O", "neighbours_(and_how_many_O_each_metal_has)": "Zn at 2.00 Å (4 O), Zn at 2.00 Å (4 O), Zn at 2.20 Å (3 O); H at 0.994 Å", "from_the_defect_Å": 0.99, "in_the_perfect_film": "Zn at 1.94 Å (4 O), Zn at 1.95 Å (4 O), Zn at 2.00 Å (4 O), Zn at 2.16 Å (5 O)", "moved_from_there_Å": 0.32, "in_the_perfect_film_in_r²SCAN": {"C_Q_MHz": 2.55, "η": 0.49}, "C_Q_MHz": {"r²SCAN": -4.7, "LAK": -5.1, "HSE06": -4.81}, "η": {"r²SCAN": 0.12, "LAK": 0.12, "HSE06": 0.14}}, {"nucleus": "⁶⁷Zn of atom 59", "is": "a metal with a share of the trapped electrons", "neighbours": "O at 1.96, 2.06 and 2.20 Å; nearest metal Zn at 2.42 Å", "from_the_defect_Å": 2.44, "in_the_perfect_film": "O at 1.91, 1.99, 2.00 and 2.03 Å; nearest metal Zn at 2.76 Å", "moved_from_there_Å": 0.43, "s_electrons_gained_in_r²SCAN": 0.12, "in_the_perfect_film_in_r²SCAN": {"C_Q_MHz": -17.7, "η": 0.65}, "C_Q_MHz": {"r²SCAN": -23.3, "LAK": -24.4, "HSE06": -25.6}, "η": {"r²SCAN": 0.74, "LAK": 0.73, "HSE06": 0.68}}, {"nucleus": "⁶⁷Zn of atom 20", "is": "a metal with a share of the trapped electrons", "neighbours": "O at 2.05, 2.06 and 2.14 Å; nearest metal Zn at 2.42 Å", "from_the_defect_Å": 3.67, "in_the_perfect_film": "O at 1.91, 1.93, 2.03 and 2.30 Å; nearest metal Zn at 2.86 Å", "moved_from_there_Å": 0.79, "s_electrons_gained_in_r²SCAN": 0.09, "in_the_perfect_film_in_r²SCAN": {"C_Q_MHz": 27.4, "η": 0.79}, "C_Q_MHz": {"r²SCAN": 34.1, "LAK": 34.9, "HSE06": 35.1}, "η": {"r²SCAN": 0.05, "LAK": 0.05, "HSE06": 0.04}}], "other_atoms_within_4_Å": {"columns": "the atom (and its neighbours), its distance from the defect in Å, C_Q in MHz in the perfect film in r²SCAN, the same here in r²SCAN, LAK and HSE06, and η here in r²SCAN", "rows": ["O 108 (GaZn2) 1.74 4.38 4.20 3.94 4.37 0.25", "Zn 31 (4 O, was 5 O) 2.26 19.8 20.4 20.7 20.9 0.46", "Zn 36 (4 O) 2.29 16.0 -16.3 -16.6 -17.0 0.78", "Zn 43 (4 O) 2.57 -11.3 11.4 11.6 11.5 0.66", "O 132 (Zn4) 2.72 2.90 1.74 -1.68 1.93 0.98", "O 82 (GaZn3) 2.76 -3.40 -3.40 -3.22 -3.58 0.29", "Zn 65 (4 O) 2.88 -12.2 -15.2 -15.4 -15.7 0.84", "Ga 11 (4 O) 2.92 11.8 13.5 13.5 13.9 0.32", "O 138 (Zn4, was Zn5) 3.02 -3.21 1.58 1.46 1.64 0.27", "Zn 40 (5 O) 3.06 6.2 8.4 8.7 -8.8 1.00", "O 144 (Zn4) 3.32 2.83 1.79 1.70 1.81 0.49", "O 89 (Zn4) 3.52 -2.14 -1.87 -1.73 -1.76 0.18", "O 116 (GaZn3) 3.53 -1.63 -1.31 -1.25 -1.39 0.68", "O 81 (GaZn3) 3.73 3.51 3.02 2.82 3.17 0.83", "O 80 (Zn4) 3.82 -2.32 -1.68 -1.63 -1.71 0.94", "O 121 (Zn4) 3.98 1.63 -2.15 -2.10 -2.18 0.71"]}, "run_times": ["r²SCAN ground state, with core levels and field gradients, in VASP, 2 runs (150 to 151 atoms): 501 to 628 s each on 16 vCPUs (AMD EPYC, Intel Xeon).", "LAK ground state, with core levels and field gradients, in VASP (151 atoms): 452 s on 16 vCPUs (AMD EPYC).", "HSE06 ground state, with core levels and field gradients, in VASP (151 atoms): 2,955 s on 16 vCPUs (Intel Xeon)."]}